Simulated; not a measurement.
{"material": "NbCrN on SiGe(001)", "family": "metallic compounds on silicon and germanium", "design": {"semiconductor": "SiGe", "face": "(001)", "contact": "NbCrN"}, "name": "NbCrN on SiGe(001)", "semiconductor": "SiGe", "semiconductor_face": "(001)", "contact": "NbCrN", "contact_structure": "relaxed from COD 1528599", "contact_space_group": "P4/nmm", "spin": "none, so any magnetic order is left out", "terminating_element": null, "segregated_element": null, "method": "Periodic cells of alternating semiconductor and contact, each with two interfaces and its own orientation of the contact, which takes the strain. The learned potential PET-MAD chose each cell's endings and arrangement. Our DFT code then relaxed all but the semiconductor's middle in r²SCAN (PAW, 480 eV). A barrier joins r²SCAN's Fermi level to the bulk's HSE06 band edges through the electrostatic potential in that middle, with spin–orbit coupling in the valence edge. It and the interface energy are means of the cell's two interfaces. The interface energy is against the bulk semiconductor and the strained contact, whose strain energy is the learned potential's, at the chemical potentials given, which are in the middle of any range that is left free, and against the pure element for any added atoms. That with no reservoir has each cell at the potentials that favour it least, of those that the two crystals allow. A relaxation has settled once its forces are under 0.12 eV/Å and the next step promises under 0.03 eV, or once they are under 0.35 eV/Å and two steps have gained under 0.03 eV.", "check_against_measurements": {"summary": "This method failed its comparison with measurements on such contacts. Against published barriers of 12 compound contacts on Si and Ge, half of them sputtered nitrides and most with one reading, it was 0.30 eV off (root mean square). The difference between two contacts was 0.36 eV off, which is worse than the 0.26 eV of predicting none, and had the right sign in only 7 of 18 pairs that differ by 0.2 eV or more. Three of the nitrides, including the worst miss, had an amorphous layer at the interface, which the calculation lacks, but it fails without them too. SiGe and interface energies are unchecked. So these values are this method's, and aren't known to be a real contact's.", "properties": {}}, "notes": ["every interface is clean and at 0 K; the search lets the outer 3 to 4 Å of each crystal mix, which for a reactive metal can take up most or all of the contact, as that may be only 11 Å thick", "the search is short and can miss the lowest arrangement, and the barriers have no image lowering or band bending", "the k-mesh is shifted to leave out the zone's centre, so states at a band's very edge aren't sampled; a negative barrier means that the Fermi level lies in the band, and its size is rough", "VASP supplied the band edges' small steps from the k-mesh to the true extrema, and the spin–orbit shift", "SiGe is an ordered crystal, which stands for the alloy with equal parts"], "electron_barrier_eV": 0.74, "hole_barrier_eV": 0.29, "hse06_band_gap_eV": 1.03, "interface_energy_J_per_m2": 0.69, "interface_energy_with_no_reservoir_J_per_m2": 1.97, "values_are": "means over the cells", "cells_without_a_result": 0, "barrier_standard_error_eV": 0.1, "barrier_standard_error_is": "from the 0.14 eV by which such a contact's cells usually scatter", "chemical_potentials_against_the_elements_eV": {"Si": 0.01, "Ge": 0.01, "Nb": -0.89, "Cr": -0.89, "N": -0.89}, "cells": [{"contact_face": "(001)", "contact_strains_percent": [-2.9, -2.9], "area_angstrom2": 76.9, "formula": "Cr36Ge45N54Nb54Si46", "electron_barrier_eV": 0.77, "hole_barrier_eV": 0.27, "interface_energy_J_per_m2": 0.45, "k_mesh": [4, 4, 1], "largest_force_eV_per_angstrom": 0.093, "relaxation_settled": true, "thickest_mixed_layer_angstrom": 0.0, "contact_atoms": 144, "contact_atoms_over_3.6_angstrom_from_the_semiconductors": 108, "structure_from_the_learned_potential": {"lattice_angstrom": [[3.921, 7.841, 0.0], [-7.841, 3.921, 0.0], [1.985, -0.675, 45.801]], "species": ["Nb", "Nb", "Nb", "Nb", "Nb", "Nb", "Nb", "Nb", "Nb", "N", "N", "N", "N", "N", "N", "N", "N", "N", "N", "N", "N", "N", "N", "N", "N", "N", "N", "Nb", "Nb", "Nb", "Nb", "Nb", "Nb", "Nb", "Nb", "Nb", "Si", "Si", "Si", "Ge", "Ge", "Ge", "Ge", "Ge", "Si", "Si", "Si", "Si", "Si", "Ge", "Ge", "Ge", "Ge", "Ge", "Si", "Si", "Si", "Si", "Si", "Ge", "Ge", "Ge", "Ge", "Ge", "Si", "Si", "Si", "Si", "Si", "Ge", "Ge", "Ge", "Ge", "Ge", "Si", "Si", "Si", "Si", "Si", "Ge", "Ge", "Ge", "Ge", "Ge", "Si", "Si", "Si", "Si", "Si", "Ge", "Ge", "Ge", "Ge", "Ge", "Si", "Si", "Si", "Si", "Si", "Ge", "Ge", "Ge", "Ge", "Ge", "Si", "Si", "Si", "Si", "Si", "Ge", "Ge", "Ge", "Ge", "Ge", "Si", "Si", "Si", "Si", "Si", "Ge", "Ge", "Ge", "Ge", "Ge", "Si", "Si", "Si", "Nb", "Nb", "Nb", "Nb", "Nb", "Nb", "Nb", "Nb", "Nb", "N", "N", "N", "N", "N", "N", "N", "N", "N", "N", "N", "N", "N", "N", "N", "N", "N", "N", "Nb", "Nb", "Nb", "Nb", "Nb", "Nb", "Nb", "Nb", "Nb", "Cr", "Cr", "Cr", "Cr", "Cr", "Cr", "Cr", "Cr", "Cr", "Cr", "Cr", "Cr", "Cr", "Cr", "Cr", "Cr", "Cr", "Cr", "Nb", "Nb", "Nb", "Nb", "Nb", "Nb", "Nb", "Nb", "Nb", "N", "N", "N", "N", "N", "N", "N", "N", "N", "N", "N", "N", "N", "N", "N", "N", "N", "N", "Nb", "Nb", "Nb", "Nb", "Nb", "Nb", "Nb", "Nb", "Nb", "Cr", "Cr", "Cr", "Cr", "Cr", "Cr", "Cr", "Cr", "Cr", "Cr", "Cr", "Cr", "Cr", "Cr", "Cr", "Cr", "Cr", "Cr"], "cartesian_positions_angstrom": [[-3.939, 7.182, -16.068], [-0.008, 8.497, -16.068], [-0.015, 1.958, -16.052], [-5.242, 4.546, -16.007], [1.283, 4.588, -15.998], [2.61, 7.171, -15.998], [-2.628, 3.29, -16.005], [-1.315, 5.85, -15.99], [-2.635, 9.828, -15.987], [-7.207, 3.93, -15.797], [-0.662, 3.907, -15.796], [-3.29, 5.23, -15.788], [-4.58, 2.606, -15.789], [-5.899, 6.526, -15.774], [-1.974, 7.838, -15.767], [-1.97, 1.31, -15.773], [-4.586, 9.137, -15.754], [0.637, 6.54, -15.751], [0.01, 8.526, -13.85], [-3.957, 7.148, -13.843], [-0.017, 1.957, -13.809], [-2.628, 9.895, -13.686], [-1.322, 5.782, -13.68], [1.288, 4.615, -13.647], [2.612, 7.143, -13.649], [-2.639, 3.346, -13.624], [-5.227, 4.491, -13.616], [-5.906, 6.52, -13.488], [-1.974, 7.84, -13.487], [-1.965, 1.317, -13.466], [0.587, 6.553, -13.11], [-4.534, 9.122, -13.098], [-4.575, 2.57, -13.041], [-3.296, 5.265, -13.04], [-7.258, 3.975, -12.85], [-0.616, 3.864, -12.852], [-0.783, 7.933, -11.181], [-3.165, 7.776, -11.176], [-1.145, 1.708, -11.088], [-6.72, 6.169, -11.062], [-4.002, 10.104, -10.55], [0.071, 5.624, -10.55], [-4.148, 2.286, -10.388], [-3.69, 5.577, -10.381], [1.957, 5.891, -9.093], [-2.181, 1.945, -9.045], [-2.141, 9.857, -9.01], [-5.637, 5.899, -9.008], [-1.783, 5.826, -9.0], [1.872, 7.828, -7.663], [-5.793, 7.874, -7.656], [-1.9, 3.876, -7.622], [-1.961, 7.844, -7.652], [-5.94, 3.957, -7.612], [-0.035, 7.846, -6.231], [-3.918, 3.92, -6.264], [-3.885, 7.841, -6.229], [-0.062, 0.02, -6.253], [0.057, 3.901, -6.254], [-3.921, 1.96, -4.852], [-3.921, 5.881, -4.852], [-3.921, 9.802, -4.852], [0.0, 1.96, -4.852], [0.0, 5.881, -4.852], [1.96, 5.881, -3.465], [-1.96, 1.96, -3.465], [-1.96, 5.881, -3.465], [-1.96, 9.802, -3.465], [-5.881, 5.881, -3.465], [1.96, 7.841, -2.079], [-1.96, 3.921, -2.079], [-1.96, 7.841, -2.079], [-5.881, 3.921, -2.079], [1.96, 3.921, -2.079], [-3.921, 7.841, -0.693], [0.0, 0.0, -0.693], [0.0, 3.921, -0.693], [0.0, 7.841, -0.693], [-3.921, 3.921, -0.693], [-3.921, 9.802, 0.693], [0.0, 1.96, 0.693], [0.0, 5.881, 0.693], [-3.921, 1.96, 0.693], [-3.921, 5.881, 0.693], [-1.96, 5.881, 2.079], [-1.96, 9.802, 2.079], [-5.881, 5.881, 2.079], [1.96, 5.881, 2.079], [-1.96, 1.96, 2.079], [-1.96, 7.841, 3.465], [-5.881, 3.921, 3.465], [1.96, 3.921, 3.465], [1.96, 7.841, 3.465], [-1.96, 3.921, 3.465], [0.0, 3.921, 4.852], [0.0, 7.841, 4.852], [-3.921, 3.921, 4.852], [-3.921, 7.841, 4.852], [0.0, 0.0, 4.852], [-0.021, 5.88, 6.249], [-3.93, 1.958, 6.24], [-3.92, 5.88, 6.229], [-3.91, 9.802, 6.241], [0.019, 1.958, 6.252], [1.959, 5.912, 7.611], [-1.964, 1.924, 7.614], [-1.994, 5.811, 7.649], [-5.847, 5.938, 7.65], [-1.959, 9.801, 7.66], [-1.997, 7.775, 9.003], [-5.829, 3.976, 9.016], [1.959, 7.835, 9.032], [1.931, 4.006, 9.047], [-1.941, 3.824, 9.056], [0.056, 0.168, 10.384], [-0.054, 7.654, 10.392], [-3.935, 8.077, 10.4], [-3.901, 3.688, 10.434], [-0.004, 3.907, 10.486], [-3.606, 10.025, 11.765], [-0.317, 9.56, 11.775], [0.268, 2.016, 11.938], [-0.289, 5.794, 11.936], [-4.194, 6.992, 12.451], [-3.667, 4.725, 12.478], [-2.045, 1.165, 12.572], [2.036, 6.624, 12.569], [-2.01, 6.452, 14.232], [-5.822, 5.251, 14.238], [-3.306, 10.412, 14.421], [-0.609, 9.133, 14.428], [-0.67, 2.533, 14.49], [0.683, 5.255, 14.488], [-3.274, 3.903, 14.857], [-4.557, 7.805, 14.877], [1.965, 7.816, 14.878], [-2.528, 8.478, 14.998], [-5.304, 3.226, 15.008], [1.27, 3.233, 15.029], [-1.259, 4.557, 15.031], [0.1, 0.625, 15.07], [-0.09, 7.161, 15.072], [-3.913, 5.852, 15.194], [-2.644, 1.956, 15.24], [2.657, 5.833, 15.238], [0.668, 5.204, 17.142], [-0.656, 2.586, 17.142], [-3.268, 3.899, 17.159], [-4.563, 7.811, 17.161], [1.966, 7.816, 17.156], [-0.643, 9.131, 17.178], [-3.266, 10.421, 17.179], [-5.864, 5.208, 17.185], [-1.966, 6.503, 17.187], [-0.022, 7.157, 17.382], [0.034, 0.635, 17.383], [-1.287, 4.559, 17.391], [-5.247, 3.243, 17.398], [1.297, 3.233, 17.393], [-2.583, 8.47, 17.401], [-3.914, 5.855, 17.444], [-2.612, 1.942, 17.462], [2.625, 5.852, 17.462], [-3.259, 3.9, 19.207], [-0.641, 2.594, 19.202], [-5.875, 5.205, 19.223], [-0.649, 9.126, 19.219], [1.969, 7.819, 19.2], [-3.254, 10.433, 19.22], [-1.948, 6.513, 19.224], [0.658, 5.203, 19.202], [-4.565, 7.818, 19.206], [-1.295, 4.55, 20.484], [1.314, 3.244, 20.484], [-3.912, 5.858, 20.489], [-2.604, 1.938, 20.484], [0.009, 0.631, 20.485], [-5.219, 3.244, 20.49], [0.009, 7.163, 20.485], [2.622, 5.857, 20.484], [-2.604, 8.471, 20.49], [-3.258, 3.897, 22.236], [-0.646, 2.59, 22.234], [-5.872, 5.205, 22.238], [-0.644, 9.125, 22.238], [1.969, 7.818, 22.233], [-3.26, 10.431, 22.238], [-1.952, 6.51, 22.238], [0.663, 5.204, 22.234], [-4.566, 7.818, 22.236], [-1.298, 4.55, 22.565], [1.315, 3.243, 22.565], [-3.912, 5.857, 22.568], [-2.605, 1.935, 22.565], [0.008, 0.629, 22.565], [-5.22, 3.242, 22.568], [0.008, 7.163, 22.566], [2.622, 5.857, 22.566], [-2.605, 8.47, 22.569], [-3.26, 3.897, 24.622], [-0.646, 2.591, 24.622], [-5.874, 5.204, 24.622], [-0.647, 9.125, 24.626], [1.967, 7.818, 24.624], [-3.26, 10.431, 24.626], [-1.953, 6.511, 24.625], [0.661, 5.204, 24.625], [-4.567, 7.819, 24.626], [-1.299, 4.553, 24.955], [1.315, 3.244, 24.954], [-3.912, 5.859, 24.957], [-2.605, 1.936, 24.955], [0.007, 0.631, 24.956], [-5.22, 3.245, 24.955], [0.008, 7.165, 24.959], [2.621, 5.86, 24.959], [-2.606, 8.471, 24.959], [-3.257, 3.898, 26.701], [-0.643, 2.593, 26.701], [-5.871, 5.206, 26.701], [-0.644, 9.126, 26.706], [1.971, 7.819, 26.706], [-3.258, 10.431, 26.706], [-1.95, 6.514, 26.706], [0.665, 5.206, 26.706], [-4.563, 7.822, 26.706], [-1.296, 4.548, 27.972], [1.318, 3.249, 27.968], [-3.911, 5.858, 27.983], [-2.602, 1.943, 27.972], [0.012, 0.632, 27.982], [-5.216, 3.242, 27.967], [0.011, 7.166, 27.99], [2.627, 5.855, 27.989], [-2.605, 8.477, 27.989]]}, "structure_relaxed_in_r2scan": {"lattice_angstrom": [[3.921, 7.841, 0.0], [-7.841, 3.921, 0.0], [1.982, -0.678, 45.672]], "species": ["Nb", "Nb", "Nb", "Nb", "Nb", "Nb", "Nb", "Nb", "Nb", "N", "N", "N", "N", "N", "N", "N", "N", "N", "N", "N", "N", "N", "N", "N", "N", "N", "N", "Nb", "Nb", "Nb", "Nb", "Nb", "Nb", "Nb", "Nb", "Nb", "Si", "Si", "Si", "Ge", "Ge", "Ge", "Ge", "Ge", "Si", "Si", "Si", "Si", "Si", "Ge", "Ge", "Ge", "Ge", "Ge", "Si", "Si", "Si", "Si", "Si", "Ge", "Ge", "Ge", "Ge", "Ge", "Si", "Si", "Si", "Si", "Si", "Ge", "Ge", "Ge", "Ge", "Ge", "Si", "Si", "Si", "Si", "Si", "Ge", "Ge", "Ge", "Ge", "Ge", "Si", "Si", "Si", "Si", "Si", "Ge", "Ge", "Ge", "Ge", "Ge", "Si", "Si", "Si", "Si", "Si", "Ge", "Ge", "Ge", "Ge", "Ge", "Si", "Si", "Si", "Si", "Si", "Ge", "Ge", "Ge", "Ge", "Ge", "Si", "Si", "Si", "Si", "Si", "Ge", "Ge", "Ge", "Ge", "Ge", "Si", "Si", "Si", "Nb", "Nb", "Nb", "Nb", "Nb", "Nb", "Nb", "Nb", "Nb", "N", "N", "N", "N", "N", "N", "N", "N", "N", "N", "N", "N", "N", "N", "N", "N", "N", "N", "Nb", "Nb", "Nb", "Nb", "Nb", "Nb", "Nb", "Nb", "Nb", "Cr", "Cr", "Cr", "Cr", "Cr", "Cr", "Cr", "Cr", "Cr", "Cr", "Cr", "Cr", "Cr", "Cr", "Cr", "Cr", "Cr", "Cr", "Nb", "Nb", "Nb", "Nb", "Nb", "Nb", "Nb", "Nb", "Nb", "N", "N", "N", "N", "N", "N", "N", "N", "N", "N", "N", "N", "N", "N", "N", "N", "N", "N", "Nb", "Nb", "Nb", "Nb", "Nb", "Nb", "Nb", "Nb", "Nb", "Cr", "Cr", "Cr", "Cr", "Cr", "Cr", "Cr", "Cr", "Cr", "Cr", "Cr", "Cr", "Cr", "Cr", "Cr", "Cr", "Cr", "Cr"], "cartesian_positions_angstrom": [[-3.93, 7.18, -16.008], [-0.02, 8.496, -16.009], [-0.018, 1.956, -16.014], [-5.241, 4.524, -15.943], [1.273, 4.607, -15.925], [2.615, 7.15, -15.924], [-2.631, 3.309, -15.942], [-1.308, 5.835, -15.919], [-2.646, 9.841, -15.919], [-7.216, 3.946, -15.745], [-0.656, 3.889, -15.742], [-3.299, 5.246, -15.723], [-4.575, 2.588, -15.722], [-5.892, 6.528, -15.754], [-1.976, 7.838, -15.709], [-1.981, 1.307, -15.751], [-4.584, 9.113, -15.677], [0.631, 6.562, -15.677], [0.006, 8.539, -13.768], [-3.953, 7.134, -13.756], [-0.017, 1.959, -13.747], [-2.654, 9.91, -13.582], [-1.302, 5.769, -13.583], [1.272, 4.619, -13.604], [2.62, 7.137, -13.61], [-2.629, 3.358, -13.554], [-5.249, 4.48, -13.54], [-5.906, 6.503, -13.506], [-1.976, 7.84, -13.421], [-1.965, 1.333, -13.467], [0.616, 6.584, -13.025], [-4.563, 9.092, -13.015], [-4.577, 2.566, -12.965], [-3.295, 5.267, -12.954], [-7.253, 3.979, -12.777], [-0.634, 3.865, -12.789], [-0.784, 7.854, -11.08], [-3.15, 7.848, -11.066], [-1.096, 1.561, -11.071], [-6.755, 6.322, -11.045], [-3.99, 10.228, -10.556], [0.061, 5.477, -10.559], [-4.134, 2.24, -10.386], [-3.702, 5.622, -10.368], [1.958, 5.882, -9.117], [-2.162, 1.918, -9.044], [-2.131, 9.822, -9.024], [-5.657, 5.92, -9.005], [-1.785, 5.856, -9.011], [1.869, 7.807, -7.655], [-5.79, 7.883, -7.644], [-1.897, 3.882, -7.644], [-1.958, 7.842, -7.623], [-5.945, 3.946, -7.636], [-0.026, 7.846, -6.221], [-3.918, 3.919, -6.273], [-3.89, 7.839, -6.219], [-0.056, 0.015, -6.255], [0.052, 3.905, -6.255], [-3.921, 1.96, -4.852], [-3.921, 5.881, -4.852], [-3.921, 9.802, -4.852], [0.0, 1.96, -4.852], [0.0, 5.881, -4.852], [1.96, 5.881, -3.465], [-1.96, 1.96, -3.465], [-1.96, 5.881, -3.465], [-1.96, 9.802, -3.465], [-5.881, 5.881, -3.465], [1.96, 7.841, -2.079], [-1.96, 3.921, -2.079], [-1.96, 7.841, -2.079], [-5.881, 3.921, -2.079], [1.96, 3.921, -2.079], [-3.921, 7.841, -0.693], [0.0, 0.0, -0.693], [0.0, 3.921, -0.693], [0.0, 7.841, -0.693], [-3.921, 3.921, -0.693], [-3.921, 9.802, 0.693], [0.0, 1.96, 0.693], [0.0, 5.881, 0.693], [-3.921, 1.96, 0.693], [-3.921, 5.881, 0.693], [-1.96, 5.881, 2.079], [-1.96, 9.802, 2.079], [-5.881, 5.881, 2.079], [1.96, 5.881, 2.079], [-1.96, 1.96, 2.079], [-1.96, 7.841, 3.465], [-5.881, 3.921, 3.465], [1.96, 3.921, 3.465], [1.96, 7.841, 3.465], [-1.96, 3.921, 3.465], [0.0, 3.921, 4.852], [0.0, 7.841, 4.852], [-3.921, 3.921, 4.852], [-3.921, 7.841, 4.852], [0.0, 0.0, 4.852], [-0.019, 5.883, 6.252], [-3.94, 1.96, 6.248], [-3.92, 5.88, 6.241], [-3.901, 9.802, 6.249], [0.016, 1.957, 6.254], [1.964, 5.909, 7.608], [-1.968, 1.929, 7.611], [-1.985, 5.819, 7.661], [-5.855, 5.932, 7.659], [-1.959, 9.801, 7.688], [-1.99, 7.77, 9.046], [-5.839, 3.985, 9.054], [1.958, 7.839, 9.023], [1.92, 4.014, 9.048], [-1.928, 3.819, 9.059], [0.024, 0.171, 10.417], [-0.021, 7.66, 10.429], [-3.962, 8.057, 10.42], [-3.876, 3.71, 10.46], [-0.0, 3.911, 10.524], [-3.656, 10.017, 11.776], [-0.28, 9.574, 11.797], [0.399, 2.013, 11.973], [-0.419, 5.804, 11.969], [-4.358, 6.96, 12.466], [-3.521, 4.774, 12.491], [-1.975, 1.164, 12.502], [1.961, 6.64, 12.489], [-2.015, 6.458, 14.198], [-5.823, 5.236, 14.211], [-3.307, 10.413, 14.367], [-0.602, 9.134, 14.382], [-0.702, 2.564, 14.445], [0.713, 5.226, 14.436], [-3.293, 3.905, 14.89], [-4.539, 7.804, 14.933], [1.964, 7.814, 14.846], [-2.516, 8.464, 14.964], [-5.318, 3.239, 14.976], [1.264, 3.22, 15.028], [-1.253, 4.568, 15.033], [0.115, 0.646, 15.008], [-0.105, 7.135, 15.006], [-3.916, 5.852, 15.172], [-2.657, 1.954, 15.196], [2.67, 5.838, 15.186], [0.691, 5.204, 17.11], [-0.679, 2.58, 17.11], [-3.265, 3.887, 17.18], [-4.565, 7.818, 17.185], [1.965, 7.814, 17.138], [-0.626, 9.136, 17.157], [-3.282, 10.41, 17.158], [-5.847, 5.213, 17.174], [-1.983, 6.496, 17.176], [-0.037, 7.143, 17.35], [0.049, 0.639, 17.35], [-1.268, 4.565, 17.355], [-5.267, 3.239, 17.374], [1.277, 3.221, 17.356], [-2.561, 8.468, 17.376], [-3.913, 5.85, 17.445], [-2.612, 1.928, 17.439], [2.624, 5.862, 17.439], [-3.26, 3.892, 19.197], [-0.648, 2.587, 19.18], [-5.878, 5.2, 19.204], [-0.648, 9.121, 19.198], [1.966, 7.813, 19.182], [-3.261, 10.426, 19.198], [-1.952, 6.506, 19.205], [0.66, 5.198, 19.18], [-4.57, 7.814, 19.195], [-1.294, 4.548, 20.444], [1.306, 3.238, 20.444], [-3.914, 5.853, 20.46], [-2.605, 1.931, 20.451], [0.009, 0.627, 20.445], [-5.226, 3.238, 20.45], [0.003, 7.158, 20.445], [2.617, 5.855, 20.452], [-2.604, 8.468, 20.45], [-3.26, 3.887, 22.208], [-0.662, 2.587, 22.193], [-5.861, 5.204, 22.191], [-0.635, 9.13, 22.199], [1.965, 7.814, 22.196], [-3.273, 10.417, 22.198], [-1.968, 6.504, 22.191], [0.675, 5.2, 22.195], [-4.571, 7.819, 22.208], [-1.291, 4.555, 22.525], [1.302, 3.232, 22.525], [-3.914, 5.853, 22.544], [-2.605, 1.928, 22.54], [0.016, 0.629, 22.524], [-5.235, 3.24, 22.53], [-0.005, 7.156, 22.525], [2.618, 5.859, 22.541], [-2.596, 8.467, 22.531], [-3.258, 3.88, 24.578], [-0.653, 2.598, 24.578], [-5.873, 5.201, 24.565], [-0.649, 9.133, 24.585], [1.964, 7.813, 24.567], [-3.258, 10.414, 24.584], [-1.954, 6.507, 24.57], [0.666, 5.189, 24.584], [-4.573, 7.826, 24.583], [-1.305, 4.562, 24.911], [1.314, 3.224, 24.911], [-3.912, 5.854, 24.907], [-2.6, 1.919, 24.918], [0.007, 0.626, 24.899], [-5.228, 3.254, 24.911], [0.004, 7.159, 24.905], [2.616, 5.869, 24.921], [-2.602, 8.453, 24.916], [-3.26, 3.889, 26.657], [-0.648, 2.59, 26.657], [-5.875, 5.2, 26.648], [-0.649, 9.123, 26.664], [1.965, 7.811, 26.655], [-3.259, 10.421, 26.664], [-1.952, 6.51, 26.657], [0.661, 5.197, 26.663], [-4.57, 7.821, 26.662], [-1.301, 4.547, 27.909], [1.313, 3.242, 27.901], [-3.915, 5.855, 27.911], [-2.607, 1.933, 27.91], [0.007, 0.625, 27.908], [-5.222, 3.238, 27.9], [0.006, 7.16, 27.923], [2.62, 5.854, 27.927], [-2.608, 8.467, 27.927]]}}, {"contact_face": "(001)", "contact_strains_percent": [3.0, 3.0], "area_angstrom2": 76.9, "formula": "Cr25Ge41N32Nb33Si41", "electron_barrier_eV": 0.71, "hole_barrier_eV": 0.32, "interface_energy_J_per_m2": 0.94, "rough_electron_barriers_at_the_semiconductors_upper_and_lower_faces_from_the_field_in_its_middle_eV": [0.64, 0.79], "depth_of_the_deepest_atom_whose_bonding_differs_from_the_bulks_angstrom": 4.2, "k_mesh": [4, 4, 1], "largest_force_eV_per_angstrom": 0.086, "relaxation_settled": true, "thickest_mixed_layer_angstrom": 0.0, "contact_atoms": 90, "contact_atoms_over_3.6_angstrom_from_the_semiconductors": 56, "structure_from_the_learned_potential": {"lattice_angstrom": [[3.921, 7.841, 0.0], [-7.841, 3.921, 0.0], [0.104, -2.467, 35.689]], "species": ["N", "N", "N", "N", "N", "N", "N", "N", "Nb", "Nb", "Nb", "Nb", "Nb", "Nb", "Nb", "Nb", "Cr", "Cr", "Cr", "Cr", "Ge", "Ge", "Ge", "Ge", "Ge", "Si", "Ge", "Si", "Si", "Si", "Si", "Ge", "Ge", "Ge", "Ge", "Ge", "Si", "Si", "Si", "Si", "Si", "Ge", "Ge", "Ge", "Ge", "Ge", "Si", "Si", "Si", "Si", "Si", "Ge", "Ge", "Ge", "Ge", "Ge", "Si", "Si", "Si", "Si", "Si", "Ge", "Ge", "Ge", "Ge", "Ge", "Si", "Si", "Si", "Si", "Si", "Ge", "Ge", "Ge", "Ge", "Ge", "Si", "Si", "Si", "Si", "Si", "Ge", "Ge", "Ge", "Ge", "Ge", "Si", "Si", "Si", "Si", "Si", "Ge", "Ge", "Ge", "Ge", "Ge", "Si", "Si", "Si", "Si", "Si", "Si", "Nb", "Cr", "Cr", "Cr", "Cr", "Cr", "Nb", "Nb", "Nb", "Nb", "Nb", "Nb", "Nb", "Nb", "N", "N", "N", "N", "N", "N", "N", "N", "N", "N", "N", "N", "N", "N", "N", "N", "Nb", "Nb", "Nb", "Nb", "Nb", "Nb", "Nb", "Nb", "Cr", "Cr", "Cr", "Cr", "Cr", "Cr", "Cr", "Cr", "Cr", "Cr", "Cr", "Cr", "Cr", "Cr", "Cr", "Cr", "Nb", "Nb", "Nb", "Nb", "Nb", "Nb", "Nb", "Nb", "N", "N", "N", "N", "N", "N", "N", "N"], "cartesian_positions_angstrom": [[-7.021, 4.933, -13.217], [-1.133, 6.899, -13.224], [-0.162, 3.962, -13.208], [1.804, 7.883, -13.224], [-3.107, 3.004, -13.179], [-5.049, 8.82, -13.207], [-2.109, 9.832, -13.186], [-4.087, 5.921, -13.142], [0.829, 5.924, -13.062], [-1.144, 1.976, -13.039], [-4.092, 10.808, -13.003], [-0.134, 8.853, -12.943], [-3.048, 7.861, -12.94], [-2.058, 4.937, -12.906], [-5.105, 3.971, -12.907], [-6.111, 6.912, -12.867], [-4.066, 5.906, -11.202], [-2.106, 9.832, -11.21], [-3.036, 2.976, -11.203], [-5.149, 8.966, -11.227], [-0.437, 1.975, -10.488], [0.216, 6.028, -10.49], [-4.078, 11.113, -10.369], [-0.004, 8.67, -10.272], [-3.138, 7.828, -10.227], [-2.13, 4.954, -10.094], [-5.165, 4.081, -10.096], [-5.95, 6.931, -10.042], [-2.215, 2.246, -8.931], [2.054, 5.902, -8.959], [-1.79, 9.358, -8.79], [-5.903, 7.787, -7.676], [1.922, 7.956, -7.642], [-5.791, 3.724, -7.661], [-1.96, 4.344, -7.637], [-1.984, 7.32, -7.524], [-0.017, 7.823, -6.217], [-3.893, 3.956, -6.248], [-3.945, 7.799, -6.252], [0.016, 0.016, -6.3], [-0.007, 3.943, -6.276], [-3.921, 1.96, -4.852], [-3.921, 5.881, -4.852], [-3.921, 9.802, -4.852], [0.0, 1.96, -4.852], [0.0, 5.881, -4.852], [1.96, 5.881, -3.465], [-1.96, 1.96, -3.465], [-1.96, 5.881, -3.465], [-1.96, 9.802, -3.465], [-5.881, 5.881, -3.465], [1.96, 7.841, -2.079], [-1.96, 3.921, -2.079], [-1.96, 7.841, -2.079], [-5.881, 3.921, -2.079], [1.96, 3.921, -2.079], [-3.921, 7.841, -0.693], [0.0, 0.0, -0.693], [0.0, 3.921, -0.693], [0.0, 7.841, -0.693], [-3.921, 3.921, -0.693], [-3.921, 9.802, 0.693], [0.0, 1.96, 0.693], [0.0, 5.881, 0.693], [-3.921, 1.96, 0.693], [-3.921, 5.881, 0.693], [-1.96, 5.881, 2.079], [-1.96, 9.802, 2.079], [-5.881, 5.881, 2.079], [1.96, 5.881, 2.079], [-1.96, 1.96, 2.079], [-1.96, 7.841, 3.465], [-5.881, 3.921, 3.465], [1.96, 3.921, 3.465], [1.96, 7.841, 3.465], [-1.96, 3.921, 3.465], [0.0, 3.921, 4.852], [0.0, 7.841, 4.852], [-3.921, 3.921, 4.852], [-3.921, 7.841, 4.852], [0.0, 0.0, 4.852], [-0.055, 5.887, 6.318], [-3.975, 1.931, 6.208], [-3.92, 5.926, 6.282], [-3.956, 9.752, 6.224], [0.107, 1.996, 6.22], [-1.926, 1.971, 7.436], [1.941, 5.823, 7.632], [-2.03, 9.555, 7.617], [-5.819, 6.032, 7.745], [-2.027, 5.99, 7.815], [-5.714, 3.831, 8.632], [2.301, 7.889, 8.756], [-1.99, 3.847, 8.859], [-2.04, 7.889, 9.5], [1.885, 5.102, 9.987], [-5.205, 6.507, 10.11], [-3.997, 3.287, 10.224], [-3.068, 10.314, 10.287], [0.003, 1.538, 10.381], [0.675, 8.256, 10.414], [-0.393, 4.346, 10.559], [-2.907, 5.52, 10.981], [-5.936, 4.399, 11.235], [-3.929, 8.322, 11.214], [2.802, 7.338, 11.255], [-1.949, 2.481, 11.312], [-1.095, 9.353, 11.355], [-4.997, 6.401, 12.927], [-3.967, 3.464, 12.98], [-1.976, 7.369, 12.987], [1.865, 5.4, 12.962], [-3.027, 10.298, 13.014], [0.9, 8.304, 13.0], [-0.044, 1.494, 13.02], [-1.023, 4.436, 13.02], [-3.001, 5.426, 13.168], [-3.994, 8.34, 13.199], [2.867, 7.357, 13.25], [-5.936, 4.421, 13.249], [-2.024, 2.457, 13.276], [-1.032, 9.354, 13.301], [0.934, 3.444, 13.28], [-0.052, 6.375, 13.292], [-0.053, 1.484, 15.263], [-3.009, 10.307, 15.248], [-3.969, 3.466, 15.238], [0.921, 8.347, 15.263], [1.91, 5.406, 15.221], [-4.95, 6.382, 15.224], [-2.019, 7.37, 15.244], [-1.045, 4.429, 15.275], [-5.928, 4.428, 15.528], [-1.035, 9.34, 15.528], [-2.022, 2.469, 15.526], [2.878, 7.372, 15.521], [-3.977, 8.336, 15.505], [-2.999, 5.42, 15.519], [-0.058, 6.387, 15.517], [0.932, 3.445, 15.505], [-0.056, 1.49, 17.259], [-2.997, 10.311, 17.254], [-3.978, 3.452, 17.256], [0.923, 8.356, 17.264], [1.909, 5.412, 17.241], [-4.954, 6.391, 17.245], [-2.021, 7.376, 17.252], [-1.04, 4.43, 17.265], [-5.928, 4.425, 18.501], [-1.034, 9.332, 18.499], [-2.025, 2.47, 18.502], [2.886, 7.372, 18.474], [-3.97, 8.345, 18.475], [-2.996, 5.404, 18.491], [-0.058, 6.394, 18.483], [0.927, 3.445, 18.465], [-0.052, 1.488, 20.243], [-2.979, 10.31, 20.234], [-3.982, 3.448, 20.25], [0.915, 8.364, 20.243], [1.905, 5.414, 20.224], [-4.944, 6.365, 20.23], [-2.008, 7.37, 20.223], [-1.044, 4.432, 20.23], [-5.939, 4.422, 20.533], [-1.034, 9.328, 20.516], [-2.016, 2.472, 20.523], [2.884, 7.372, 20.446], [-3.974, 8.342, 20.462], [-2.99, 5.404, 20.497], [-0.052, 6.393, 20.489], [0.934, 3.446, 20.429]]}, "structure_relaxed_in_r2scan": {"lattice_angstrom": [[3.921, 7.841, 0.0], [-7.841, 3.921, 0.0], [0.127, -2.436, 35.744]], "species": ["N", "N", "N", "N", "N", "N", "N", "N", "Nb", "Nb", "Nb", "Nb", "Nb", "Nb", "Nb", "Nb", "Cr", "Cr", "Cr", "Cr", "Ge", "Ge", "Ge", "Ge", "Ge", "Si", "Ge", "Si", "Si", "Si", "Si", "Ge", "Ge", "Ge", "Ge", "Ge", "Si", "Si", "Si", "Si", "Si", "Ge", "Ge", "Ge", "Ge", "Ge", "Si", "Si", "Si", "Si", "Si", "Ge", "Ge", "Ge", "Ge", "Ge", "Si", "Si", "Si", "Si", "Si", "Ge", "Ge", "Ge", "Ge", "Ge", "Si", "Si", "Si", "Si", "Si", "Ge", "Ge", "Ge", "Ge", "Ge", "Si", "Si", "Si", "Si", "Si", "Ge", "Ge", "Ge", "Ge", "Ge", "Si", "Si", "Si", "Si", "Si", "Ge", "Ge", "Ge", "Ge", "Ge", "Si", "Si", "Si", "Si", "Si", "Si", "Nb", "Cr", "Cr", "Cr", "Cr", "Cr", "Nb", "Nb", "Nb", "Nb", "Nb", "Nb", "Nb", "Nb", "N", "N", "N", "N", "N", "N", "N", "N", "N", "N", "N", "N", "N", "N", "N", "N", "Nb", "Nb", "Nb", "Nb", "Nb", "Nb", "Nb", "Nb", "Cr", "Cr", "Cr", "Cr", "Cr", "Cr", "Cr", "Cr", "Cr", "Cr", "Cr", "Cr", "Cr", "Cr", "Cr", "Cr", "Nb", "Nb", "Nb", "Nb", "Nb", "Nb", "Nb", "Nb", "N", "N", "N", "N", "N", "N", "N", "N"], "cartesian_positions_angstrom": [[-7.073, 4.889, -13.293], [-1.18, 6.861, -13.283], [-0.205, 3.916, -13.273], [1.738, 7.845, -13.287], [-3.179, 2.946, -13.244], [-5.087, 8.766, -13.253], [-2.167, 9.776, -13.256], [-4.142, 5.87, -13.212], [0.793, 5.865, -13.055], [-1.207, 1.931, -13.015], [-4.131, 10.778, -13.072], [-0.218, 8.808, -12.966], [-3.101, 7.795, -12.998], [-2.127, 4.884, -12.978], [-5.169, 3.946, -12.984], [-6.157, 6.839, -12.92], [-4.107, 5.866, -11.233], [-2.146, 9.778, -11.25], [-3.061, 2.946, -11.248], [-5.216, 8.929, -11.264], [-0.386, 1.961, -10.485], [0.138, 5.958, -10.491], [-4.089, 11.084, -10.395], [-0.027, 8.632, -10.287], [-3.224, 7.791, -10.242], [-2.212, 4.877, -10.108], [-5.192, 4.032, -10.108], [-5.921, 6.926, -9.988], [-2.271, 2.296, -8.992], [2.019, 5.91, -8.97], [-1.81, 9.263, -8.838], [-5.895, 7.82, -7.66], [1.907, 7.984, -7.668], [-5.804, 3.622, -7.684], [-1.974, 4.494, -7.625], [-1.971, 7.272, -7.445], [0.007, 7.825, -6.202], [-3.902, 3.949, -6.25], [-3.949, 7.803, -6.224], [0.002, 0.008, -6.312], [-0.018, 3.954, -6.278], [-3.921, 1.96, -4.852], [-3.921, 5.881, -4.852], [-3.921, 9.802, -4.852], [0.0, 1.96, -4.852], [0.0, 5.881, -4.852], [1.96, 5.881, -3.465], [-1.96, 1.96, -3.465], [-1.96, 5.881, -3.465], [-1.96, 9.802, -3.465], [-5.881, 5.881, -3.465], [1.96, 7.841, -2.079], [-1.96, 3.921, -2.079], [-1.96, 7.841, -2.079], [-5.881, 3.921, -2.079], [1.96, 3.921, -2.079], [-3.921, 7.841, -0.693], [0.0, 0.0, -0.693], [0.0, 3.921, -0.693], [0.0, 7.841, -0.693], [-3.921, 3.921, -0.693], [-3.921, 9.802, 0.693], [0.0, 1.96, 0.693], [0.0, 5.881, 0.693], [-3.921, 1.96, 0.693], [-3.921, 5.881, 0.693], [-1.96, 5.881, 2.079], [-1.96, 9.802, 2.079], [-5.881, 5.881, 2.079], [1.96, 5.881, 2.079], [-1.96, 1.96, 2.079], [-1.96, 7.841, 3.465], [-5.881, 3.921, 3.465], [1.96, 3.921, 3.465], [1.96, 7.841, 3.465], [-1.96, 3.921, 3.465], [0.0, 3.921, 4.852], [0.0, 7.841, 4.852], [-3.921, 3.921, 4.852], [-3.921, 7.841, 4.852], [0.0, 0.0, 4.852], [-0.028, 5.89, 6.324], [-3.978, 1.929, 6.205], [-3.91, 5.926, 6.267], [-3.941, 9.753, 6.213], [0.086, 2.006, 6.238], [-1.952, 1.976, 7.462], [1.979, 5.834, 7.645], [-2.023, 9.552, 7.602], [-5.804, 5.994, 7.745], [-2.017, 6.017, 7.791], [-5.773, 3.803, 8.688], [2.375, 7.908, 8.756], [-2.07, 3.867, 8.869], [-2.103, 7.94, 9.47], [1.865, 5.028, 9.977], [-5.228, 6.468, 10.124], [-4.04, 3.284, 10.254], [-3.122, 10.264, 10.339], [-0.063, 1.468, 10.367], [0.706, 8.226, 10.433], [-0.4, 4.294, 10.563], [-2.917, 5.488, 10.98], [-6.005, 4.391, 11.212], [-3.977, 8.284, 11.232], [2.751, 7.303, 11.281], [-1.952, 2.48, 11.31], [-1.063, 9.304, 11.338], [-5.048, 6.386, 12.958], [-4.056, 3.435, 13.007], [-1.984, 7.347, 13.027], [1.805, 5.404, 12.987], [-3.037, 10.28, 13.042], [0.858, 8.307, 13.038], [-0.058, 1.486, 13.069], [-1.054, 4.432, 12.985], [-3.059, 5.406, 13.182], [-4.018, 8.334, 13.228], [2.845, 7.346, 13.276], [-5.964, 4.413, 13.237], [-2.068, 2.455, 13.28], [-1.073, 9.329, 13.318], [0.893, 3.429, 13.306], [-0.091, 6.374, 13.327], [-0.08, 1.472, 15.282], [-3.028, 10.3, 15.268], [-4.013, 3.443, 15.252], [0.887, 8.331, 15.284], [1.861, 5.395, 15.226], [-4.995, 6.365, 15.226], [-2.05, 7.355, 15.251], [-1.067, 4.419, 15.289], [-5.957, 4.414, 15.542], [-1.069, 9.324, 15.552], [-2.054, 2.462, 15.53], [2.84, 7.345, 15.53], [-4.022, 8.326, 15.505], [-3.029, 5.397, 15.51], [-0.089, 6.369, 15.547], [0.899, 3.442, 15.531], [-0.086, 1.469, 17.255], [-3.033, 10.295, 17.25], [-4.011, 3.441, 17.249], [0.896, 8.338, 17.262], [1.884, 5.398, 17.242], [-4.984, 6.373, 17.233], [-2.061, 7.355, 17.245], [-1.068, 4.412, 17.265], [-5.957, 4.42, 18.525], [-1.059, 9.316, 18.526], [-2.06, 2.455, 18.53], [2.853, 7.366, 18.5], [-4.002, 8.325, 18.498], [-3.03, 5.39, 18.511], [-0.084, 6.386, 18.51], [0.896, 3.428, 18.495], [-0.07, 1.472, 20.241], [-3.006, 10.311, 20.226], [-4.021, 3.439, 20.25], [0.888, 8.329, 20.241], [1.856, 5.409, 20.224], [-4.991, 6.346, 20.225], [-2.023, 7.352, 20.228], [-1.067, 4.429, 20.232], [-5.965, 4.414, 20.558], [-1.063, 9.315, 20.529], [-2.042, 2.457, 20.536], [2.858, 7.349, 20.469], [-4.012, 8.34, 20.458], [-3.025, 5.397, 20.505], [-0.082, 6.372, 20.506], [0.9, 3.441, 20.448]]}}], "notes_on_the_results": {"notes": ["the search could add or remove atoms at the chemical potentials given, as if from a reservoir, and the interface energy includes what that gained; had the two crystals been their only source, with pure elements left over, the same cells would give 1.97 J/m², or less if those elements reacted in turn"]}, "run_times": ["structure search with the learned potential PET-MAD, 2 runs (172 to 235 atoms): 576 to 822 s each on 16 vCPUs (Intel Xeon).", "r²SCAN relaxation in our DFT code, 2 runs (172 to 235 atoms): 317 to 395 s each on 16 vCPUs (AMD EPYC).", "r²SCAN single point in our DFT code (235 atoms): 630 s on 60 vCPUs (AMD EPYC).", "r²SCAN single point in our DFT code (172 atoms): 378 s on 16 vCPUs (AMD EPYC)."]}